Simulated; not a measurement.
{"formula": "Ni7Pt5", "space_group": "C2/m", "property": "magnetocrystalline anisotropy and orbital moments", "method": {"name": "r²SCAN with spin–orbit coupling, in the projected form, by second variation, summed by tetrahedra, without the spins' canting", "program": "dft", "known_error": "On 20 ferromagnetic metals in our tests, given their measured structures and orders, it had the measured easy direction for 16 and the anisotropy constant within a factor of two for 10, but another order can reverse its sign. r²SCAN has no unique form for spins that can tilt. On 60 random magnets with small cells, in the DFT code but with smearing, older PAW data and coarser k-meshes, the spin–orbit part in its multicollinear form, which we trust less, differed from the projected form's by a median of 21%, and had the other sign for 6."}, "notes": ["The anisotropy field is 2K/M, the magnetic hardness is √(K/μ₀M²), and the bound on the energy product is for a coercivity as large as that field.", "With so heavy an element, second variation can be a third off a self-consistent result.", "The anisotropy is for 0 K, and includes the dipolar energy. We haven't tested the orbital moments against measurements.", "An element's sites are numbered as they come in the structure.", "The remaining notes are on the crystal's structure and ground state.", "Another structure of this formula, one from Alexandria in space group P2, lies 14 meV per atom below the crystal.", "r²SCAN can give a metal moments that are too large, or that the real one lacks, and can choose the wrong order."], "values": {"anisotropy_constant_MJ_per_m3": 1.25, "anisotropy_energy_meV_per_magnetic_atom": 0.17, "easy_axis": "[1 0 −0.21]", "hard_axis": "[0.37 0 1]", "direction_is_clear_of_the_k_point_error": true, "anisotropy_field_T": 5.5, "magnetic_hardness_parameter": 2.21, "bound_on_the_energy_product_kJ_per_m3": 64, "spin_magnetisation_T": 0.57, "orbital_moments_μB": {"spins along [1 0 −0.21]": {"Ni1": 0.03, "Ni2": 0.042, "Ni3": 0.031, "Pt1": 0.093, "Pt2": 0.075, "Pt3": 0.074}, "spins along b": {"Ni1": 0.019, "Ni2": 0.039, "Ni3": 0.03, "Pt1": 0.068, "Pt2": 0.089, "Pt3": 0.081}}}, "structure": {"cell": {"a": 7.458, "b": 7.513, "c": 5.815, "beta": 109.09}, "sites": [["Ni", "2a", 0, 0, 0], ["Ni", "4i", 0.155, 0, 0.6629], ["Ni", "8j", 0.0813, 0.2458, 0.3386], ["Pt", "2b", 0, 0.5, 0], ["Pt", "4e", 0.25, 0.25, 0], ["Pt", "4i", 0.3213, 0, 0.3475]], "relaxed_in": "r²SCAN", "starting_structure": "a calculated one from the Alexandria database"}, "ground_state": {"method": "r²SCAN", "program": "dft", "energy_above_hull_meV_per_atom": 38, "magnetic_order": "ferromagnetic"}, "notes_on_the_results": {"notes": ["Spin–orbit coupling is added to the collinear state by second variation. In r²SCAN the spin moments within atomic spheres are Ni1 0.91, Ni2 1.03, Ni3 0.92, Pt1 0.23, Pt2 0.27, Pt3 0.32 μB. The magnetic atoms are taken to be those of Ni1, Ni2 and Ni3.", "The easiest direction is [1 0 −0.21]. Spins along b cost 0.172 meV per magnetic atom more, and along [0.37 0 1], the hardest, 0.260. The barrier between the first two is K = 1.25 MJ/m³, to within about 0.22 from the k-points and how they are summed.", "In meV per magnetic atom, the energy along b less that along [1 0 −0.21] is made of +0.158 from spin–orbit coupling in second variation with smearing, +0.014 from removing the smearing and +0.000 from the dipolar fields between the atoms (without a sample's shape). Half the change in each element's spin–orbit energy is Ni −0.020, Pt +0.223. That splits what two elements cause together equally between them, and would add up to the first part if second order were exact.", "Orbital moments are means over a site's atoms, projected on orthogonalised (Löwdin) atomic orbitals, in second variation, and positive where parallel to the atom's spin.", "The dipolar part is summed over the spin density of the run without spin–orbit coupling. It leaves out each atom's field on itself, taking an atom to be all the points that lie nearest to it.", "In its projected form, r²SCAN sees the spin density only along the direction that is being tested, so a tilt of the spins away from that direction has no exchange field. Symmetry lets the spins cant when they lie along some of these directions. The projected form leaves out the energy of that canting, which can exceed the whole anisotropy, and reverse its sign.", "The finest k-mesh has 6,615 points. The directions' energies are summed on it by tetrahedra, which have no smearing but converge more slowly with the k-mesh. The density, the spin and orbital moments and the elements' shares have a Gaussian smearing of 0.1 eV. The PAW data and the cutoff, of 627 eV, are the defaults of the DFT code."]}, "run_times": {"this_property": ["r²SCAN single point (12 atoms, 245 k-points, spin-polarised): 57 s on 8 vCPUs (Intel Xeon).", "NumPy and SciPy, dipolar sum over the spin density: 7 s on 8 vCPUs (Intel Xeon).", "r²SCAN single point with force-theorem magnetic anisotropy, continued from the converged state, 2 runs (12 atoms, 245 k-points, spin-polarised): 7.2 min (1,960-point k-mesh for the non-self-consistent bands) and 19 min (6,615-point k-mesh for the non-self-consistent bands) on 8 vCPUs (Intel Xeon).", "Together these used 3.6 vCPU-hours."]}}